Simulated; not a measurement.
{"formula": "Na2H4Te2O7", "space_group": "P-1", "property": "electric field gradients and quadrupole couplings", "method": {"name": "r²SCAN", "program": "dft", "known_error": "In our tests on 74 crystals, 83 quadrupole couplings of various elements lay typically 10% from the measured ones, and within 25% four times in five, though small ones can be far off."}, "notes": ["The gradients are for atoms at rest. Vzz is the tensor's principal value of largest size. A coupling is the size of eQVzz/h, for the isotope's tabulated quadrupole moment Q (Stone, IAEA, INDC(NDS)-0833, 2021). A site's number counts its element's sites in the structure's order.", "Spin–orbit coupling is left out, which can move the gradients at and beside Te. In our tests it moved some heavy elements' by next to nothing, and Bi's in Bi₂Se₃ by over half.", "Our tests had no ²H. Where water or a CH₃, NH₃ or NH₄ group turns, a measured coupling is an average, and can be far smaller.", "The remaining notes are on the crystal's structure and ground state.", "The gap in r²SCAN is typically 20 to 30% too narrow, by our tests."], "caution": "Some of these results are doubtful; see the notes after them.", "structure": {"cell": {"a": 5.6, "b": 6.142, "c": 11.624, "alpha": 93.19, "beta": 92.28, "gamma": 102.51}, "sites": [["Na", "2i", 0.1022, 0.2777, 0.0498], ["Na", "2i", 0.395, 0.7184, 0.4332], ["H", "2i", 0.0896, 0.3932, 0.8089], ["H", "2i", 0.226, 0.4679, 0.6392], ["H", "2i", 0.3025, 0.5856, 0.8629], ["H", "2i", 0.4483, 0.6578, 0.687], ["Te", "2i", 0.0455, 0.9884, 0.637], ["Te", "2i", 0.4552, 0.9343, 0.1375], ["O", "2i", 0.0338, 0.7405, 0.3232], ["O", "2i", 0.1497, 0.484, 0.8814], ["O", "2i", 0.2293, 0.0513, 0.5025], ["O", "2i", 0.2656, 0.9977, 0.9489], ["O", "2i", 0.3686, 0.5762, 0.6153], ["O", "2i", 0.3804, 0.1053, 0.7181], ["O", "2i", 0.4176, 0.2218, 0.1773]], "relaxed_in": "r²SCAN", "starting_structure": "a measured one from the Crystallography Open Database"}, "values": {"sites": {"Na1": {"Vzz_1e21_V_per_m2": -1.01, "asymmetry": 0.77, "Vzz_axis": "at 48° to its shortest bond (to O)", "isotope": "23Na", "quadrupole_coupling_size_MHz": 2.54, "highest_NQR_line_MHz": 1.39}, "Na2": {"Vzz_1e21_V_per_m2": 0.87, "asymmetry": 0.89, "Vzz_axis": "at 51° to its shortest bond (to O)", "isotope": "23Na", "quadrupole_coupling_size_MHz": 2.18, "highest_NQR_line_MHz": 1.23}, "H1": {"Vzz_1e21_V_per_m2": 3.06, "asymmetry": 0.15, "isotope": "2H", "quadrupole_coupling_size_MHz": 0.211, "highest_NQR_line_MHz": 0.166}, "H2": {"Vzz_1e21_V_per_m2": 3.32, "asymmetry": 0.12, "isotope": "2H", "quadrupole_coupling_size_MHz": 0.23, "highest_NQR_line_MHz": 0.179}, "H3": {"Vzz_1e21_V_per_m2": 3.34, "asymmetry": 0.12, "isotope": "2H", "quadrupole_coupling_size_MHz": 0.231, "highest_NQR_line_MHz": 0.18}, "H4": {"Vzz_1e21_V_per_m2": 3.19, "asymmetry": 0.13, "isotope": "2H", "quadrupole_coupling_size_MHz": 0.221, "highest_NQR_line_MHz": 0.173}, "Te1": {"Vzz_1e21_V_per_m2": -52.6, "asymmetry": 0.52}, "Te2": {"Vzz_1e21_V_per_m2": -51.1, "asymmetry": 0.55}, "O1": {"Vzz_1e21_V_per_m2": 11.7, "asymmetry": 0.24, "isotope": "17O", "quadrupole_coupling_size_MHz": 7.25, "highest_NQR_line_MHz": 2.15}, "O2": {"Vzz_1e21_V_per_m2": -12.9, "asymmetry": 0.83, "isotope": "17O", "quadrupole_coupling_size_MHz": 7.96, "highest_NQR_line_MHz": 2.17}, "O3": {"Vzz_1e21_V_per_m2": 11.1, "asymmetry": 0.36, "isotope": "17O", "quadrupole_coupling_size_MHz": 6.88, "highest_NQR_line_MHz": 2.01}, "O4": {"Vzz_1e21_V_per_m2": 10.7, "asymmetry": 0.34, "isotope": "17O", "quadrupole_coupling_size_MHz": 6.64, "highest_NQR_line_MHz": 1.95}, "O5": {"Vzz_1e21_V_per_m2": -12.6, "asymmetry": 0.89, "isotope": "17O", "quadrupole_coupling_size_MHz": 7.77, "highest_NQR_line_MHz": 2.09}, "O6": {"Vzz_1e21_V_per_m2": 11.6, "asymmetry": 0.39, "isotope": "17O", "quadrupole_coupling_size_MHz": 7.18, "highest_NQR_line_MHz": 2.09}, "O7": {"Vzz_1e21_V_per_m2": 11.4, "asymmetry": 0.14, "isotope": "17O", "quadrupole_coupling_size_MHz": 7.07, "highest_NQR_line_MHz": 2.11}}}, "ground_state": {"method": "r²SCAN", "program": "dft", "energy_above_hull_meV_per_atom": 0, "magnetic_order": "none"}, "notes_on_the_results": {"notes": ["Where the asymmetry is near 1, Vzz's sign and axis say little."]}, "run_times": {"this_property": ["r²SCAN single point with electric field gradients (30 atoms, 112 k-points): 17 s on 16 vCPUs (AMD EPYC)."]}}